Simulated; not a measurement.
{"formula": "SrCrO4", "space_group": "I4_1/a", "property": "orbital make-up of the electronic states", "method": {"name": "r²SCAN, with Löwdin's projections of the states", "program": "our DFT code", "known_error": "In our tests on 61 crystals, our DFT code and VASP agreed within 0.05 eV on a centre and 1 point on a share nine times in ten, but another choice of orbitals often changes a share by 10 to 60% of itself, and typically moves a centre by 0.1 eV, or by 0.3 for an early metal's d and 0.7 for a metal's p."}, "notes": ["Our DFT code projects the states on free atoms' orbitals, made orthogonal by Löwdin's method, and our own script averages over energy, so counts and shares are approximate.", "A shell's centre is the mean energy of the middle 80% of its filled states, over all its element's atoms, and its marks are the means around their 10% and 90% points. Its count includes its share of the bonds, so a formally empty shell has one too.", "What a shell has below the lowest energy that is counted, as in the 2s bands of N, O and F, is left out, so its count can be short.", "Energies are from the valence-band top, and states are counted down to −12 eV. A shell may have gaps between its marks, so its centre is a mean and needn't be a level. Weight in a distant band can pull a mark far out, and the centre too.", "The shares of the highest filled and the lowest empty state are means over any states that are degenerate with them. Those within 0.3 eV can differ, since a flatter band nearby can outweigh that state.", "The rest of the states lies in shells that aren't named, such as most elements' outer s, or in no orbital, as between the atoms. Most metals' empty p shells aren't projected on, so their neighbours' counts and shares take in part of that weight.", "The empty d shell of Sr is projected on for the shares, and not for the counts.", "The d shell of Sr is wide enough to take in part of the neighbours' states, so its weight in the filled states can be too high.", "The remaining notes are on the crystal's structure and ground state.", "In a chromate or an alkali metal's vanadate, the gap in r²SCAN can be too wide, as four were by 15 to 23% in our tests."], "values": {"filled_shells": {"Cr 3d": {"electrons_per_atom": 3.9, "centre_eV": -3.68, "lower_mark_eV": -4.2, "upper_mark_eV": -3.0}, "O 2p": {"electrons_per_atom": 4.8, "centre_eV": -2.06, "lower_mark_eV": -3.9, "upper_mark_eV": -0.4}}, "shares_within_0.3_eV_of_the_valence_band_top_percent": {"O 2p": 97, "Sr 4d": 1, "Cr 3d": 1, "the rest": 1}, "shares_within_0.3_eV_of_the_conduction_band_bottom_percent": {"Cr 3d": 55, "O 2p": 34, "Sr 4d": 5, "the rest": 6}, "shares_of_the_highest_filled_state_percent": {"O 2p": 98, "Sr 4d": 1, "the rest": 1}, "shares_of_the_lowest_empty_state_percent": {"Cr 3d": 57, "O 2p": 27, "Sr 4d": 6, "the rest": 10}}, "structure": {"origin_choice": 2, "cell": {"a": 5.189, "c": 12.325}, "sites": [["Sr", "4a", 0, 0.25, 0.125], ["Cr", "4b", 0, 0.25, 0.625], ["O", "16f", 0.1067, 0.0101, 0.6995]], "relaxed_in": "r²SCAN", "starting_structure": "a calculated one from the Open Quantum Materials Database"}, "ground_state": {"method": "r²SCAN", "program": "our DFT code", "energy_above_hull_meV_per_atom": 14, "magnetic_order": "none"}, "notes_on_the_results": {"notes": ["The remaining notes are on the crystal's structure and ground state.", "The crystal lies 14 meV per atom above another structure of this formula, a measured one (COD 9014695) in space group P2_1/c."]}, "run_times": {"this_property": ["Our DFT code, r²SCAN single point with density of states, 2 runs (12 atoms, 6×6×6 k-mesh, 12×12×12 k-mesh for the density of states): 14 to 20 s each on 16 vCPUs (AMD EPYC).", "Of these, the runs added for the analysis of the shells (methods run: r²SCAN) used 3.7 vCPU-minutes.", "Of these, the runs added for the analysis of the band edges (methods run: r²SCAN) used 5.3 vCPU-minutes.", "A calculation may also rest on runs that weren't added for it."]}}